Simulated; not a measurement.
{"formula": "Cs2SrU2O7", "space_group": "I4/mmm", "property": "altermagnetism and spin splitting", "method": {"name": "r²SCAN+U (U = 1 eV on uranium)", "program": "dft", "known_error": "Its classing of a given order agreed with a second analysis for all 137 antiferromagnets in our tests, so it is as sure as the calculated order and structure."}, "notes": ["The values leave out spin–orbit coupling.", "The remaining notes are on the crystal's structure and ground state.", "The moments on uranium are the spins alone, without the orbital moment, which opposes the spin and is usually as large or larger. The real moments on uranium, and their order, may be quite different, or they may vanish.", "In our tests on UO₂, CeO₂ and CeF₃, the gap in r²SCAN+U was about 1 to 3 eV too narrow (against the measured gaps in Chen and Kaltsoyannis, J. Phys. Chem. C 126, 11426, 2022; Lukens et al., Chemical Science, 2023; and Itoh et al., Journal of Luminescence, 2009).", "With spin–orbit coupling a gap in r²SCAN+U is usually too narrow, so it needn't be nearer the real one than the gap without.", "r²SCAN+U can choose the wrong magnetic order, or give one to a crystal that really has none."], "structure": {"cell": {"a": 4.373, "c": 23.677}, "sites": [["Cs", "4e", 0, 0, 0.1929], ["Sr", "2a", 0, 0, 0], ["U", "4e", 0, 0, 0.4097], ["O", "2b", 0, 0, 0.5], ["O", "4e", 0, 0, 0.3255], ["O", "8g", 0, 0.5, 0.0788]], "relaxed_in": "r²SCAN+U (U = 1 eV on uranium)", "starting_structure": "a calculated one from the Alexandria database"}, "values": {"is_altermagnet": false, "largest_spin_moment_within_a_sphere_μB": 0.85}, "ground_state": {"method": "r²SCAN+U", "program": "dft", "energy_above_hull_meV_per_atom": 0, "magnetic_order": "antiferromagnetic"}, "notes_on_the_results": {"notes": ["In the calculated order, spins are opposed in all of the U–U pairs at 4.27 Å and in all at 4.37 Å. The real crystal's pattern can be another.", "It isn't an altermagnet, since a translation takes one spin's atoms to the other's, which makes the two spins' bands the same at every k-point. None of the orders that were searched is one."]}}